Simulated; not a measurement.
{"material": "amorphous As₄₄Te₃₇S₁₉", "family": "infrared chalcogenide glasses", "design": {"base": "As", "second": "Te", "second_percent": 37, "third": "S", "third_percent": 19, "fourth": null, "fourth_percent": 0}, "nominal_atomic_percent": {"As": 44.0, "S": 19.0, "Te": 37.0}, "method": "One cell of this glass, which learned potentials quenched from the melt and DFT then relaxed. One cell's values scatter about the glass's. The melts were cooled under a load, which was chosen to bring six trial glasses near their measured densities. So fast a quench leaves more disorder than a real glass has, and the composition may really crystallise or unmix. VASP then calculated the cells in r²SCAN+rVV10 at one k-point, without spin. A cell counts as relaxed if no force is over 0.15 eV/Å. A learned potential proposes how the ions follow a strain or a field, and directions in which it slides are pinned. That can leave one cell's modulus a fifth too high. The moduli are Voigt's averages, an upper bound. Neighbours are counted within 0.4 Å of the sum of their covalent radii but not across four-membered rings, and their means are over the atoms. The mean bond length averages each kind of bond's median. The formation energy is from the elements' crystals and molecules, whose runs had their own cutoff and k-meshes, with no correction. The electrons' responses are plain r²SCAN's. The spectrum is of independent electrons on a finer mesh, with the empty bands raised by HSE06's shift. Tauc's line is fitted where α is 100,000 to 400,000 per cm. The index is at 1550 nm, from that spectrum alone. The index leaves out the defects' absorption, below the Tauc gap or under 0.25 eV in r²SCAN. A nearly gapless cell's index can be a fifth from the others'.", "check_against_measurements": {"summary": "Against measurements on chalcogenide films and glasses, this method's mean error, and its root-mean-square error in a change, were: density 3% low and 4% (32 cases, and 1 with no value); Young's modulus 14% low and 20% (32 cases); index 7% high and 11% (18 cases); dielectric constant κ 4% high and 24% (8 cases, and 2 with no value); Tauc gap 22% low and 29% (27 cases). Over amorphous materials of all sorts, they were 1% high and 2% for 50 bond lengths, and 1% high and 13% for 53 coordination numbers. Between like materials the Tauc gap did no better than predicting no change. There were too few cases to judge dielectric constant κ. No formation energy or thermal conductivity was compared.", "properties": {"density": {"bar": "met", "least_change_taken_as_resolved": "10%"}, "Young's modulus": {"bar": "missed, with an error in a change of 20%, against a bar of 13% and 44% for predicting no change", "least_change_taken_as_resolved": "22%"}, "refractive index": {"bar": "missed, with an error in a change of 11%, against a bar of 3.5% and 22% for predicting no change", "least_change_taken_as_resolved": "13%"}, "mean bond length": {"bar": "missed, with an error in a change of 2.7% among films, against a bar of 2% and 22% for predicting no change", "least_change_taken_as_resolved": "4%"}, "mean coordination number": {"bar": "missed, with an error in a change of 13% (15% among films), against a bar of 10% and 69% for predicting no change", "least_change_taken_as_resolved": "17%"}}, "failed": {"Tauc gap, between like materials": "an error in a change of 29%, against a bar of 9% and 24% for predicting no change"}}, "atoms_in_the_cell": {"As": 44, "S": 19, "Te": 37}, "density_g_per_cm3": 4.777, "youngs_modulus_gpa": 20.524, "mean_coordination": 2.48, "mean_bond_length_angstrom": 2.537, "formation_energy_ev_per_atom": 0.051, "static_dielectric_constant": 17.732, "refractive_index": 3.671, "tauc_gap_ev": 0.987, "bulk_modulus_gpa": 15.443, "shear_modulus_gpa": 8.027, "electronic_dielectric_constant": 11.883, "hse06_gap_between_levels_at_gamma_ev": 1.025, "failures": [], "structure_from_the_learned_potential": {"cubic_cell_side_angstrom": 14.35, "positions_angstrom": {"As": [[13.026, 7.607, 7.18], [0.111, 10.528, 13.814], [13.883, 13.982, 12.837], [10.107, 6.619, 5.399], [8.018, 6.836, 2.017], [1.839, 5.842, 8.474], [12.626, 5.685, 10.595], [9.179, 2.541, 4.246], [0.349, 9.599, 2.542], [1.449, 13.337, 1.529], [2.655, 5.752, 10.829], [3.03, 14.183, 11.892], [10.119, 6.0, 13.266], [4.743, 14.18, 6.757], [11.202, 3.122, 2.894], [7.775, 12.625, 4.712], [6.71, 5.756, 7.475], [10.812, 12.92, 13.84], [6.521, 7.092, 12.853], [2.728, 7.733, 0.124], [11.049, 8.94, 1.466], [4.609, 2.596, 4.288], [6.421, 9.392, 8.885], [4.972, 5.085, 1.064], [14.073, 4.694, 12.377], [13.719, 5.601, 4.22], [10.064, 14.105, 8.579], [12.431, 1.564, 10.321], [4.685, 4.478, 10.237], [4.775, 1.233, 8.796], [3.675, 1.946, 2.094], [1.345, 3.634, 10.855], [1.307, 10.464, 4.66], [9.443, 10.059, 6.716], [3.703, 8.307, 5.628], [4.138, 10.492, 8.609], [7.648, 11.305, 7.891], [8.275, 12.963, 1.298], [12.086, 0.866, 3.651], [8.676, 8.0, 13.737], [6.337, 0.76, 12.212], [5.784, 6.598, 9.615], [9.949, 2.077, 7.74], [0.992, 3.654, 4.691]], "S": [[3.336, 1.143, 5.478], [10.031, 0.378, 4.373], [9.815, 11.904, 5.423], [4.269, 1.726, 12.245], [10.72, 0.148, 10.713], [1.419, 0.88, 13.098], [3.572, 10.307, 4.523], [3.122, 5.516, 14.12], [10.492, 12.143, 1.567], [6.454, 11.286, 5.964], [7.589, 6.461, 10.953], [0.373, 6.861, 5.862], [11.303, 3.146, 9.152], [2.927, 8.792, 7.695], [13.655, 13.293, 0.633], [6.629, 5.003, 13.896], [8.591, 13.003, 13.398], [11.544, 7.156, 11.946], [0.432, 4.068, 8.805]], "Te": [[12.239, 2.856, 12.698], [13.248, 1.469, 6.023], [11.777, 4.516, 5.729], [14.105, 7.686, 9.657], [6.19, 10.304, 11.622], [5.36, 13.133, 0.375], [7.21, 0.539, 6.081], [8.104, 5.356, 4.238], [11.196, 10.483, 8.646], [13.444, 10.231, 7.029], [9.287, 6.68, 7.899], [5.95, 13.611, 10.061], [11.32, 6.314, 1.278], [12.534, 13.695, 7.627], [1.675, 12.742, 7.903], [0.445, 11.833, 11.497], [6.762, 10.783, 1.498], [4.002, 4.258, 7.682], [3.427, 9.879, 11.044], [8.839, 9.119, 3.027], [2.153, 0.625, 9.34], [0.446, 7.972, 13.156], [7.934, 2.744, 11.475], [2.482, 11.105, 0.472], [7.591, 2.836, 8.772], [12.373, 9.083, 3.739], [9.929, 2.02, 0.698], [0.693, 12.907, 4.035], [5.433, 7.49, 2.156], [1.661, 7.336, 2.536], [11.48, 10.781, 12.352], [1.045, 2.33, 2.394], [6.334, 8.137, 6.225], [3.314, 4.885, 4.392], [4.323, 13.826, 2.848], [7.576, 2.15, 2.182], [9.132, 9.525, 11.609]]}}, "structure_relaxed_by_dft": {"cubic_cell_side_angstrom": 14.421, "positions_angstrom": {"As": [[13.07, 7.761, 7.012], [0.225, 10.681, 13.954], [13.992, 14.262, 13.203], [10.195, 6.586, 5.524], [8.091, 6.688, 2.018], [1.646, 5.649, 8.348], [12.627, 5.81, 10.519], [9.562, 2.38, 4.371], [0.254, 9.456, 2.408], [1.465, 13.342, 1.74], [2.551, 5.875, 10.678], [3.074, 0.065, 12.222], [10.067, 6.186, 13.039], [4.518, 14.275, 6.983], [11.751, 3.139, 3.092], [8.079, 12.697, 4.779], [6.738, 5.812, 7.37], [10.923, 13.067, 14.205], [6.484, 7.237, 12.739], [2.819, 7.799, 0.12], [10.982, 8.995, 1.344], [4.505, 2.523, 4.474], [6.313, 9.386, 8.832], [5.036, 5.013, 0.77], [14.0, 4.975, 12.416], [13.615, 5.529, 4.235], [10.478, 13.841, 8.844], [12.41, 1.771, 10.266], [4.615, 4.51, 10.302], [4.868, 1.348, 8.974], [3.771, 1.981, 2.168], [1.257, 3.77, 11.072], [1.178, 10.23, 4.616], [9.353, 10.133, 6.836], [3.713, 8.073, 5.444], [4.004, 10.211, 8.299], [7.553, 11.384, 8.002], [8.198, 13.003, 1.482], [12.62, 0.903, 3.866], [8.599, 8.145, 13.703], [6.413, 1.052, 12.327], [5.702, 6.588, 9.52], [10.049, 1.626, 7.658], [0.792, 3.536, 4.628]], "S": [[3.152, 1.1, 5.615], [10.547, 0.315, 4.501], [9.946, 12.172, 5.96], [4.326, 1.956, 12.646], [10.96, 0.177, 10.915], [1.458, 1.073, 13.549], [3.463, 10.16, 4.54], [3.265, 5.671, 13.852], [10.482, 12.241, 1.802], [6.55, 11.486, 5.948], [7.55, 6.666, 10.84], [0.303, 7.036, 5.625], [10.915, 3.064, 9.111], [2.934, 8.343, 7.56], [13.732, 13.244, 0.821], [6.79, 5.125, 13.809], [8.713, 13.423, 13.741], [11.482, 7.375, 11.742], [0.308, 3.877, 8.988]], "Te": [[12.153, 3.132, 12.562], [13.655, 1.499, 6.358], [11.906, 4.612, 6.083], [14.157, 7.711, 9.471], [5.825, 10.316, 11.585], [5.479, 13.176, 0.29], [7.313, 0.753, 5.44], [8.303, 5.236, 4.283], [11.204, 10.165, 8.726], [13.356, 10.415, 6.968], [9.186, 6.715, 7.979], [5.738, 13.744, 10.442], [11.245, 6.371, 1.005], [12.954, 13.698, 7.865], [2.427, 13.175, 8.206], [0.623, 12.232, 11.797], [6.741, 10.737, 1.396], [3.953, 4.245, 7.744], [3.182, 9.74, 10.736], [8.791, 9.064, 2.947], [1.934, 0.903, 9.889], [0.724, 8.254, 12.997], [7.799, 2.883, 11.02], [2.527, 11.067, 0.782], [7.456, 2.23, 8.289], [12.334, 8.99, 3.598], [10.614, 2.262, 0.882], [0.661, 12.728, 4.195], [5.464, 7.23, 2.22], [1.523, 7.148, 2.363], [11.429, 10.975, 12.544], [1.084, 2.351, 2.267], [6.329, 8.195, 6.126], [3.107, 4.764, 4.582], [4.355, 13.868, 2.726], [8.133, 2.001, 2.154], [8.999, 9.93, 11.812]]}}, "run_times": ["melt and quench on a learned NEP in LAMMPS, and an anneal on PET-MAD-S 1.6, 6 runs (100 atoms): 722 to 1,131 s each on 4 vCPUs (AMD EPYC, Intel Xeon).", "r²SCAN+rVV10 relaxation in VASP, 6 runs (100 atoms): 628 to 2,440 s each on 16 vCPUs (AMD EPYC, Intel Xeon).", "r²SCAN response to a field in VASP, with no result, 2 runs: 116 to 177 s each on 16 vCPUs (AMD EPYC).", "r²SCAN+rVV10 elastic constants in VASP, 6 runs (100 atoms): 1,129 to 1,614 s each on 16 vCPUs (AMD EPYC).", "HSE06 levels in VASP, 4 runs (100 atoms): 181 to 226 s each on 16 vCPUs (AMD EPYC, Intel Xeon).", "r²SCAN optical spectrum in VASP, 4 runs (100 atoms): 470 to 962 s each on 16 vCPUs (AMD EPYC, Intel Xeon).", "r²SCAN response to a field in VASP, 2 runs (100 atoms): 1,763 to 3,040 s each on 16 vCPUs (AMD EPYC, Intel Xeon).", "r²SCAN+rVV10 force constants in VASP, 2 runs (100 atoms): 729 to 810 s each on 16 vCPUs (AMD EPYC)."]}